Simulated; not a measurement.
{"formula": "Ni2TiSn", "space_group": "Fm-3m", "property": "phonon-limited electrical resistivity", "method": {"name": "An attempt at harmonic phonons and their coupling to the electrons by linear response in PBEsol, with spin–orbit coupling", "program": "dft", "known_error": "In our tests on 16 heavy metals it gave 0.6 to 1.3 times the measured resistivities, and typically 0.85 times."}, "notes": ["The second relaxation has no spin–orbit coupling.", "It's in PBEsol since we don't run r²SCAN's linear response with spin–orbit coupling."], "structure": {"cell": {"a": 6.067}, "sites": [["Ni", "8c", 0.25, 0.25, 0.25], ["Ti", "4a", 0, 0, 0], ["Sn", "4b", 0.5, 0.5, 0.5]], "relaxed_in": "r²SCAN", "starting_structure": "a measured one from the Crystallography Open Database"}, "values": {"resistivity_300K_microohm_cm": null}, "ground_state": {"method": "r²SCAN", "program": "dft", "energy_above_hull_meV_per_atom": 56, "magnetic_order": "none"}, "notes_on_the_results": {"notes": ["No value is given. In PBEsol it has an imaginary harmonic phonon, of 4.8i meV at q = (0.67, 0.67, 0) in the reciprocal axes of the cell that is given. The crystal may distort, or be held by its atoms' own motion, or the functional may be wrong. A mode this small can also come from too few k-points. In that phonon, Ni has 79% of the atoms' mean square displacement and Sn 19%. Of the mean square motion between Ni and its nearest neighbours (Ti and Sn), 11% is along the bonds and the rest across them. For the linear response, the crystal was first relaxed again in PBEsol, where its volume is 1.4% smaller."]}, "run_times": {"this_property": ["PBEsol single point (4 atoms, 6×6×6 k-mesh): 5 s on 4 vCPUs (AMD EPYC).", "PBEsol relaxation, 2 runs (4 atoms): 8 s (9×9×9 k-mesh, 5 steps) and 13 s (16×16×16 k-mesh, 4 steps) on 4 vCPUs (AMD EPYC).", "PBEsol+SOC DFPT electron–phonon coupling with its ground state, Boltzmann resistivity and Eliashberg equations, stopped early after an imaginary phonon (4 atoms, 9×9×9 k-mesh, 3×3×3 q-mesh): 1.8 min on 60 vCPUs (Intel Xeon).", "Together these used 1.8 vCPU-hours."]}}